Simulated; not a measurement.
{"title": "On HfF₄(100), one Hf atom takes 4 C₂H₅ in exchange for the surface's halide", "sort": "ligand exchange", "process": "A model of a step in thermal atomic layer etching. Materials and reagents are varied systematically, so this pair needn't be a known or workable etch.", "surface": "HfF₄(100). The reacting atom is one of the top Hf atoms, chosen for its low coordination. It starts with 6 F as neighbours, of which 1 F is terminal.", "notation": "Each energy is that of its equation's right side less the left, so it's negative where energy is released. What isn't in square brackets is a gas.", "series": [{"series": "On fluorides and fluorinated surfaces, a metal atom takes 4 C₂H₅ in exchange for the surface's halide", "what_changes": "the surface", "here": "HfF₄(100)"}, {"series": "On surfaces of HfF₄, a metal atom takes 4 C₂H₅ in exchange for the surface's halide", "what_changes": "the face or the site", "here": "HfF₄(100)"}, {"series": "On HfF₄(100), one Hf atom takes 4 of an anionic ligand in exchange for the surface's halide", "what_changes": "the ligand", "here": "C₂H₅"}, {"series": "On HfF₄(100), one Hf atom takes one C₂H₅ after another", "what_changes": "their number", "here": 4}, {"series": "On fluorides and fluorinated surfaces, a metal atom takes as many C₂H₅ as its valence", "what_changes": "the surface", "here": "HfF₄(100)"}], "method": {"slab": "The slab was cut from the crystal, at r²SCAN+rVV10's lattice, as a stoichiometric and nonpolar one whose ending the learned potential PET-MAD chose. Both its sides were relaxed in r²SCAN+rVV10 before its lowest atoms were held. For this record DFT relaxed all but the 54 held atoms of the slab's 160 (Hf₃₂F₁₂₈), in a periodic cell of 12.51 by 12.51 Å at 104° (1.52 nm²) that is 32.5 Å high.", "dft": "Plane-wave PAW DFT in our DFT code, with a cutoff of 570 eV (around which the plane waves fade out), the Γ point alone, Gaussian smearing of 0.02 eV and a dipole correction. Each gas is one molecule in a box, at the same cutoff. Structures were converged on r²SCAN+rVV10's own forces, to 0.03 eV/Å unless a doubt says otherwise, by our optimiser, in which a learned potential only chooses the next point. Each energy is then a single point with a search for lower electronic states, magnetic ones included. The values in HSE06-D3(BJ), rev-vdW-DF2, RPBE and ωB97M-V are such single points on r²SCAN+rVV10's structures, and not those methods' own minima or saddles. RPBE has no dispersion term, so can put a state that dispersion binds, as it does a large adsorbed molecule, far too high.", "search": "Each changed surface was searched with the potential PET-MAD-S 1.6, learned from r²SCAN without spin, with D3(BJ) added, in 480 to 624 relaxations from random starts, short hot dynamics, ligands placed anew and hops of anions. Only forms in which every ligand is whole and bonded to the reacting atom, and no other metal atom has moved by over 1.6 Å, were counted. Those counts include a deeper search, from new starts and with more moves of anions, for the surface with 3 C₂H₅ on its Hf atom and 3 F fewer, the surface with 4 C₂H₅ on its Hf atom and 4 F fewer and the surface without its Hf atom and 4 F. For the surface with 4 C₂H₅ on its Hf atom and 4 F fewer, DFT also relaxed a form that was found from another start, or on the matching slab of Zr. The vacancy was also searched without the limit on moves, which gained 0.1 eV at most. Molecules' shapes and spins were searched with the learned potential OrbMol-v2. DFT relaxed the lowest one or few of each, and its own lowest is given. A lower form may exist.", "crystal": "The bulk crystal is HfF₄ in the space group C2/c, relaxed in r²SCAN+rVV10, with a 3×3×4 mesh of k-points."}, "known_errors": ["This sort missed our check against the temperatures at which chlorosilanes and TiCl₄ begin to etch fluoride powders, which tests only an order. Over 17 cases, the energy of an atom's whole removal from one flat face in r²SCAN+rVV10 put 28 of 38 like pairs (74%) in the measured order, where the mark was 75% and chance gives 50%. Those cases rest on seven slabs, and no other ligand or sort of surface was tested.", "A search with twice the effort and another seed led DFT to a form of one of the changed surfaces over 0.1 eV lower in 11 of 46 repeated cases (by up to 1.33 eV). Those repeats were made without any deeper search. On halides, slabs with 1.5 to 2.1 times the atoms changed 12 cases' energies by 0.076 eV on average (2.1% of their mean size), and by at most 0.22. VASP, on the same structures and where it found the same total moments, changed 26 cases' energies by 0.035 eV on average (1.3% of their mean size), and by at most 0.18. A finer k-mesh changed 24 cases' energies by 0.007 eV on average (0.2% of their mean size), and by at most 0.08.", "With two or more ligands on the atom, one search alone can miss a far lower form. ", "Molecules and crystals passed our check of the changes between like cases, against measured or tabulated enthalpies, which include the vibrations that these energies lack. r²SCAN+rVV10's mean errors, with their shares of the enthalpies' mean size, were 0.17 eV (5%) for 19 sublimations of halides, 0.10 eV (9%) for 13 gaseous dimers and adducts, 0.31 eV (33%) for 9 gas reactions that each exchange two to four F for Cl (half of it from InF₃ alone) and 0.33 eV (35%) for 4 reactions that form gaseous acetylacetonates. In the first two groups its values mostly lie above the enthalpies. On r²SCAN+rVV10's structures the four shares were 4, 8, 50 and 52% in HSE06-D3(BJ); 11, 10, 39 and 46% in rev-vdW-DF2; 43, 42, 41 and 53% in RPBE; 4, 5, 35 and 24% in ωB97M-V.", "Energies are electronic ones, extrapolated to no smearing, with no zero-point, thermal or entropy terms and no spin–orbit coupling. They hold for this slab and coverage, and the slab's size wasn't varied for this case.", "These are differences between minima. No barrier was calculated, nor any decomposition of the ligands, and each gas is the one written molecule, though some would condense or form larger ones."], "values": [{"quantity": "energy to take up the last ligand from its acid", "definition": "[the surface with 3 C₂H₅ on its Hf atom and 3 F fewer] + C₂H₆ → [the surface with 4 C₂H₅ on its Hf atom and 4 F fewer] + HF", "eV": {"r²SCAN+rVV10": 3.28, "HSE06-D3(BJ)": 3.14, "rev-vdW-DF2": 3.17, "ωB97M-V": 3.26}}, {"quantity": "energy for the atom to leave with its ligands", "definition": "[the surface with 4 C₂H₅ on its Hf atom and 4 F fewer] → [the surface without its Hf atom and 4 F] + Hf(C₂H₅)₄", "eV": {"r²SCAN+rVV10": 2.4, "HSE06-D3(BJ)": 2.01, "rev-vdW-DF2": 1.43, "ωB97M-V": 2.46}}, {"quantity": "energy for the atom to leave as its plain halide", "definition": "[the starting surface] → [the surface without its Hf atom and 4 F] + HfF₄", "eV": {"r²SCAN+rVV10": 3.65, "HSE06-D3(BJ)": 3.23, "rev-vdW-DF2": 2.69, "RPBE": 0.81, "ωB97M-V": 3.69}, "agreement": "The 4 methods with dispersion agree on the sign, and span 1.00 eV, or 27% of r²SCAN+rVV10's value. RPBE, without dispersion, has the same sign as r²SCAN+rVV10."}, {"quantity": "energy of the whole removal from this site", "definition": "[the starting surface] + 4 C₂H₆ → [the surface without its Hf atom and 4 F] + Hf(C₂H₅)₄ + 4 HF", "eV": {"r²SCAN+rVV10": 13.8, "HSE06-D3(BJ)": 12.91, "rev-vdW-DF2": 12.58, "RPBE": 10.95, "ωB97M-V": 13.63}, "agreement": "The 4 methods with dispersion agree on the sign, and span 1.22 eV, or 9% of r²SCAN+rVV10's value. RPBE, without dispersion, has the same sign as r²SCAN+rVV10."}, {"quantity": "energy of the whole removal from the bulk crystal", "definition": "[one Hf atom's share of the bulk crystal] + 4 C₂H₆ → Hf(C₂H₅)₄ + 4 HF", "eV": {"r²SCAN+rVV10": 12.88, "HSE06-D3(BJ)": 12.06, "rev-vdW-DF2": 11.87, "RPBE": 10.63, "ωB97M-V": 12.72}, "agreement": "The 4 methods with dispersion agree on the sign, and span 1.01 eV, or 8% of r²SCAN+rVV10's value. RPBE, without dispersion, has the same sign as r²SCAN+rVV10."}, {"quantity": "energy to take up the last ligand from another reagent", "definition": "[the surface with 3 C₂H₅ on its Hf atom and 3 F fewer] + Zn(C₂H₅)₂ → [the surface with 4 C₂H₅ on its Hf atom and 4 F fewer] + ZnF(C₂H₅)", "eV": {"r²SCAN+rVV10": 1.96, "HSE06-D3(BJ)": 1.93, "rev-vdW-DF2": 1.9, "ωB97M-V": 2.0}}, {"quantity": "energy of the whole removal from this site by that reagent", "definition": "[the starting surface] + 4 Zn(C₂H₅)₂ → [the surface without its Hf atom and 4 F] + Hf(C₂H₅)₄ + 4 ZnF(C₂H₅)", "eV": {"r²SCAN+rVV10": 8.52, "HSE06-D3(BJ)": 8.04, "rev-vdW-DF2": 7.52, "RPBE": 5.82, "ωB97M-V": 8.58}, "agreement": "The 4 methods with dispersion agree on the sign, and span 1.06 eV, or 12% of r²SCAN+rVV10's value. RPBE, without dispersion, has the same sign as r²SCAN+rVV10."}], "notes": ["In the search for the surface with 3 C₂H₅ on its Hf atom and 3 F fewer, the learned potential met a form 2.54 eV below its own lowest, in which a ligand broke up or bonded to another atom than a metal's, and which DFT didn't calculate. That potential is unreliable where electrons pass to such a metal: it put a hydride on ZrF₄ 2.2 eV lower with its H moved to an F, which in r²SCAN+rVV10 is 2.7 eV higher.", "With 3 C₂H₅, a form with a ligand on a neighbouring atom may lie lower.", "In the search for the surface with 4 C₂H₅ on its Hf atom and 4 F fewer, the learned potential met a form 1.54 eV below the given one, in which a ligand broke up or bonded to another atom than a metal's, and which DFT didn't calculate. That potential is unreliable where electrons pass to such a metal: it put a hydride on ZrF₄ 2.2 eV lower with its H moved to an F, which in r²SCAN+rVV10 is 2.7 eV higher.", "With 4 C₂H₅, a form with a ligand on a neighbouring atom may lie lower."], "states": {"about": "All of these are r²SCAN+rVV10's, unless a key names another method. An atom's number is its place in the cell, and a bonded neighbour is any atom within about 1.3 times the sum of the covalent radii. A slab's gap and edges are those of the whole thin slab at its k-points, surface states and underside included, so they aren't the material's own. Where a molecule has no bound empty level, its LUMO is a state of its box. The dipole is the whole cell's, and is positive where its positive end is on top. Numbers differ from state to state. Positions are those of the reacting atom, its ligands and their bonded neighbours, or of the atoms around a vacancy, with the vacuum along +z.", "each": [{"state": "the starting surface", "formula": "Hf₃₂F₁₂₈", "bonded_neighbours_Å": {"Hf30": "F148 1.87, F128 2.01, F134 2.02, F117 2.02, F139 2.04, F109 2.11"}, "bonds_that_tie_it_to_the_surface_Å": {"Hf30": [2.01, 2.02, 2.02, 2.04, 2.11]}, "bader_charges_e": {"Hf30": 2.91}, "gap_eV": {"r²SCAN+rVV10": 6.05, "HSE06-D3(BJ)": 7.61}, "band_edges_from_the_vacuum_eV": {"r²SCAN+rVV10": {"highest_filled": -10.83, "lowest_empty": -4.78}, "HSE06-D3(BJ)": {"highest_filled": -11.99, "lowest_empty": -4.38}}, "dipole_e_Å": 0.0, "positions_Å": "Hf30 4.20 6.51 17.83; F109 5.38 6.00 16.17; F117 4.10 4.52 18.15; F128 5.95 7.34 18.35; F134 3.69 8.34 17.14; F139 2.76 6.08 16.46; F148 3.32 6.80 19.46"}, {"state": "the surface with 3 C₂H₅ on its Hf atom and 3 F fewer", "formula": "Hf₃₂C₆H₁₅F₁₂₅", "other_starts_relaxed_by_dft_lie_higher_by_eV": [0.69, 0.84, 0.96, 0.96, 1.0, 1.48], "bonded_neighbours_Å": {"Hf30": "H174 2.13, F118 2.13, F128 2.17, F138 2.26, F109 2.28, C158 2.20, C165 2.25, C172 2.49, C173 2.85"}, "bonds_that_tie_it_to_the_surface_Å": {"Hf30": [2.13, 2.17, 2.26, 2.28]}, "ligands'_bonds_to_metal_atoms_Å": ["C₂H₅: C158–Hf30 2.20", "C₂H₅: C165–Hf30 2.25", "C₂H₅: C172–Hf24 2.25, C172–Hf30 2.49, H174–Hf30 2.13"], "rise_from_its_starting_place_Å": 0.25, "bader_charges_e": {"Hf30": 2.54, "C158": -0.46, "C165": -0.4, "C172": -0.55, "sum over the ligands": -1.48}, "gap_eV": {"r²SCAN+rVV10": 2.56, "HSE06-D3(BJ)": 3.59}, "dipole_e_Å": 0.53}, {"state": "the surface with 4 C₂H₅ on its Hf atom and 4 F fewer", "formula": "Hf₃₂C₈H₂₀F₁₂₄", "other_starts_relaxed_by_dft_lie_higher_by_eV": [0.37, 1.15, 1.61, 1.77, 1.8, 1.88, 2.03], "bonded_neighbours_Å": {"Hf30": "F131 2.05, F139 2.34, F136 2.53, H176 2.19, H180 2.26, C164 2.20, C157 2.21, C178 2.62, C171 2.67, C172 2.76"}, "bonds_that_tie_it_to_the_surface_Å": {"Hf30": [2.05, 2.34, 2.53]}, "ligands'_bonds_to_metal_atoms_Å": ["C₂H₅: C157–Hf30 2.21", "C₂H₅: C164–Hf30 2.20", "C₂H₅: C171–Hf22 2.30, C171–Hf30 2.67, H176–Hf30 2.19", "C₂H₅: C178–Hf24 2.26, C178–Hf30 2.62"], "rise_from_its_starting_place_Å": 0.73, "bader_charges_e": {"Hf30": 2.43, "C157": -0.45, "C164": -0.45, "C171": -0.47, "C178": -0.59, "sum over the ligands": -1.93}, "gap_eV": {"r²SCAN+rVV10": 2.69, "HSE06-D3(BJ)": 3.72}, "band_edges_from_the_vacuum_eV": {"r²SCAN+rVV10": {"highest_filled": -6.59, "lowest_empty": -3.9}, "HSE06-D3(BJ)": {"highest_filled": -7.2, "lowest_empty": -3.48}}, "dipole_e_Å": 0.7, "positions_Å": "Hf22 7.17 5.66 15.06; Hf24 2.98 2.42 17.83; Hf30 3.97 6.84 18.56; F131 3.48 8.37 17.28; F136 2.74 6.02 16.50; F139 5.77 8.31 18.24; C157 4.65 7.36 20.59; C158 4.36 8.82 20.99; H159 5.72 7.17 20.73; H160 4.14 6.70 21.30; H161 3.29 9.04 20.99; H162 4.83 9.53 20.32; H163 4.74 9.03 22.00; C164 1.92 7.03 19.34; C165 1.42 6.49 20.68; H166 1.27 6.66 18.53; H167 1.77 8.12 19.34; H168 1.95 6.95 21.51; H169 1.54 5.41 20.78; H170 0.35 6.71 20.81; C171 5.63 5.76 16.78; C172 6.31 5.47 18.11; H173 4.87 5.05 16.48; H174 5.30 6.79 16.58; H175 6.39 4.40 18.29; H176 5.84 5.83 19.06; H177 7.32 5.88 18.20; C178 3.47 4.31 18.97; C179 4.18 3.93 20.27; H180 4.11 4.63 18.14; H181 2.54 4.88 19.06; H182 3.48 3.44 20.95; H183 4.99 3.22 20.09; H184 4.61 4.77 20.82"}, {"state": "C₂H₆", "formula": "C₂H₆", "bonded_neighbours_Å": {"H1": "C2 1.09"}, "bader_charges_e": {"H1": -0.02, "C2": 0.06}}, {"state": "HF", "formula": "HF", "bonded_neighbours_Å": {"H1": "F2 0.92"}, "bader_charges_e": {"H1": 0.72, "F2": -0.72}}, {"state": "the surface without its Hf atom and 4 F", "formula": "Hf₃₁F₁₂₄", "other_starts_relaxed_by_dft_lie_higher_by_eV": [0.05, 0.13, 0.31], "bonded_neighbours_Å": {"F136": "Hf30 1.91", "F115": "Hf24 1.88", "Hf21": "F126 1.88, F138 1.89, F108 2.01, F109 2.11, F125 2.13, F112 2.14", "Hf24": "F115 1.88, F140 1.89, F141 2.03, F116 2.07, F121 2.11, F130 2.13", "Hf29": "F143 1.86, F129 2.03, F123 2.05, F128 2.06, F127 2.06, F137 2.08", "Hf22": "F52 2.02, F50 2.03, F112 2.04, F53 2.04, F45 2.08, F118 2.08, F111 2.09", "F126": "Hf21 1.88", "Hf25": "F139 1.88, F131 1.91, F122 2.13, F141 2.14, F117 2.15, F114 2.16, F108 2.20"}, "gap_eV": {"r²SCAN+rVV10": 5.8, "HSE06-D3(BJ)": 7.39}, "dipole_e_Å": -0.1, "positions_Å": "Hf21 -1.84 -3.47 17.81; Hf22 -2.16 -6.42 15.01; Hf24 2.93 2.53 17.92; Hf25 -0.41 0.39 17.89; Hf29 2.57 10.26 16.90; F115 2.97 4.06 19.01; F126 -1.27 -4.56 19.22; F136 2.88 6.15 16.21"}, {"state": "Hf(C₂H₅)₄", "formula": "HfC₈H₂₀", "bonded_neighbours_Å": {"Hf1": "C2 2.20, C16 2.20, C9 2.20, C23 2.20"}, "bader_charges_e": {"Hf1": 2.21, "C2": -0.47, "C9": -0.46, "C16": -0.47, "C23": -0.46}, "homo_lumo_gap_eV": {"r²SCAN+rVV10": 4.54, "HSE06-D3(BJ)": 5.45}, "positions_Å": "Hf1 8.77 9.56 8.52; C2 7.41 8.46 7.19; C3 7.08 7.02 7.62; H4 6.49 9.05 7.12; H5 7.85 8.46 6.18; H6 6.63 6.99 8.62; H7 6.38 6.53 6.95; H8 7.97 6.39 7.67; C9 9.99 8.08 9.60; C10 10.92 7.49 8.52; H11 9.34 7.30 10.01; H12 10.58 8.47 10.44; H13 11.67 8.21 8.19; H14 10.37 7.18 7.63; H15 11.46 6.60 8.87; C16 7.58 10.82 9.86; C17 7.37 12.27 9.39; H18 8.05 10.80 10.85; H19 6.60 10.33 9.99; H20 6.89 12.31 8.40; H21 8.32 12.80 9.30; H22 6.74 12.85 10.07; C23 10.14 10.88 7.40; C24 11.13 11.39 8.46; H25 9.58 11.72 6.98; H26 10.67 10.40 6.57; H27 10.62 11.81 9.34; H28 11.79 12.18 8.09; H29 11.78 10.59 8.83"}, {"state": "HfF₄", "formula": "HfF₄", "bonded_neighbours_Å": {"Hf1": "F5 1.89, F2 1.89, F4 1.89, F3 1.89"}, "bader_charges_e": {"Hf1": 2.78, "F5": -0.69}}, {"state": "Zn(C₂H₅)₂", "formula": "ZnC₄H₁₀", "bonded_neighbours_Å": {"Zn1": "C2 1.93, C9 1.93"}, "bader_charges_e": {"Zn1": 0.78, "C9": -0.31}}, {"state": "ZnF(C₂H₅)", "formula": "ZnC₂H₅F", "bonded_neighbours_Å": {"Zn1": "F2 1.74, C3 1.90"}, "bader_charges_e": {"Zn1": 0.99, "F2": -0.72, "C3": -0.27}}]}, "doubts": ["Some of these results are doubtful; see the notes after them."], "notes_on_the_results": {"doubts": ["With 4 C₂H₅, the bonding C of one lies under the surface, and no way there was calculated. So that state's energy isn't that of binding on top."]}, "run_times": ["r²SCAN+rVV10 relaxation in our DFT code, with the learned potential PET-MAD choosing the steps, 25 runs (155 to 184 atoms): 59 to 1,800 s each on 16 vCPUs (AMD EPYC, AMD EPYC 9755, Intel Xeon).", "r²SCAN+rVV10 single point in our DFT code, with a search for lower electronic states, 25 runs (155 to 184 atoms): 144 to 673 s each on 16 vCPUs (AMD EPYC, AMD EPYC 9755, Intel Xeon, Intel Xeon 6975P-C).", "search for low forms with the learned potential PET-MAD and D3(BJ), 9 runs (155 to 184 atoms): 2,255 to 6,461 s each on 16 vCPUs (AMD EPYC, Intel Xeon).", "search for low forms with the learned potential PET-MAD and D3(BJ), 3 runs (155 to 160 atoms): 2,916 to 3,122 s each on 32 vCPUs (AMD EPYC).", "rev-vdW-DF2 single point in our DFT code, with a search for lower electronic states, 5 runs (155 to 184 atoms): 68 to 149 s each on 16 vCPUs (AMD EPYC, Intel Xeon).", "RPBE single point in our DFT code, with a search for lower electronic states, 5 runs (155 to 184 atoms): 55 to 160 s each on 16 vCPUs (AMD EPYC, AMD EPYC 9755, Intel Xeon).", "HSE06-D3(BJ) single point in our DFT code, with a search for lower electronic states, 2 runs (155 to 160 atoms): 26 to 29 s each on one H200.", "ωB97M-V single point in our DFT code, with a search for lower electronic states, 2 runs (155 to 160 atoms): 72 to 75 s each on one H200.", "HSE06-D3(BJ) single point in our DFT code, with a search for lower electronic states (178 atoms): 793 s on 16 vCPUs (AMD EPYC).", "a run of our DFT code that needed more memory (178 atoms): 3,111 s on 16 vCPUs (Intel Xeon).", "ωB97M-V single point in our DFT code, with a search for lower electronic states (178 atoms): 1,741 s on 32 vCPUs (AMD EPYC).", "HSE06-D3(BJ) single point in our DFT code, with a search for lower electronic states, 2 runs (155 to 184 atoms): 26 to 30 s each on one H100.", "ωB97M-V single point in our DFT code, with a search for lower electronic states, 2 runs (155 to 184 atoms): 77 to 98 s each on one H100.", "search for a molecule's low forms with the learned potential OrbMol-v2, 6 runs (2 to 29 atoms): 11 to 86 s each on 8 vCPUs (AMD EPYC, Intel Xeon).", "r²SCAN+rVV10 relaxation of a molecule in our DFT code, with the learned potential OrbMol-v2 choosing the steps, 6 runs (2 to 29 atoms): 12 to 72 s each on 16 vCPUs (AMD EPYC).", "r²SCAN+rVV10 single point of a molecule in our DFT code, with a search for lower electronic states, 5 runs (2 to 15 atoms): 32 to 57 s each on 8 vCPUs (AMD EPYC).", "rev-vdW-DF2 single point of a molecule in our DFT code, with a search for lower electronic states, 5 runs (2 to 15 atoms): 18 to 36 s each on 8 vCPUs (AMD EPYC).", "RPBE single point of a molecule in our DFT code, with a search for lower electronic states, 5 runs (2 to 15 atoms): 9 to 18 s each on 8 vCPUs (AMD EPYC).", "HSE06-D3(BJ) single point of a molecule in our DFT code, with a search for lower electronic states, 2 runs (2 to 8 atoms): 19 to 24 s each on 8 vCPUs (AMD EPYC).", "ωB97M-V single point of a molecule in our DFT code, with a search for lower electronic states, 2 runs (2 to 8 atoms): 65 to 66 s each on 8 vCPUs (AMD EPYC).", "r²SCAN+rVV10 single point of a molecule in our DFT code, with a search for lower electronic states (29 atoms): 72 s on 16 vCPUs (AMD EPYC).", "rev-vdW-DF2 single point of a molecule in our DFT code, with a search for lower electronic states (29 atoms): 36 s on 16 vCPUs (AMD EPYC).", "RPBE single point of a molecule in our DFT code, with a search for lower electronic states (29 atoms): 25 s on 16 vCPUs (AMD EPYC).", "HSE06-D3(BJ) single point of a molecule in our DFT code, with a search for lower electronic states, 4 runs (5 to 29 atoms): 9 to 13 s each on one H200.", "ωB97M-V single point of a molecule in our DFT code, with a search for lower electronic states, 3 runs (9 to 29 atoms): 15 to 26 s each on one H200.", "ωB97M-V single point of a molecule in our DFT code, with a search for lower electronic states (5 atoms): 17 s on one H100.", "r²SCAN+rVV10 single point of the bulk crystal in our DFT code, with a search for lower electronic states (30 atoms): 32 s on 16 vCPUs (AMD EPYC).", "rev-vdW-DF2 single point of the bulk crystal in our DFT code, with a search for lower electronic states (30 atoms): 13 s on 16 vCPUs (AMD EPYC).", "RPBE single point of the bulk crystal in our DFT code, with a search for lower electronic states (30 atoms): 12 s on 16 vCPUs (AMD EPYC).", "HSE06-D3(BJ) single point of the bulk crystal in our DFT code, with a search for lower electronic states (30 atoms): 26 s on one H200.", "ωB97M-V single point of the bulk crystal in our DFT code, with a search for lower electronic states (30 atoms): 43 s on one H200."]}